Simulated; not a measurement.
{"formula": "BaAlF5", "space_group": "P2_12_12_1", "property": "band gap under pressure", "method": {"name": "r²SCAN, from cells of slightly less and more volume with the shape and atoms relaxed, at 0 K", "program": "dft", "known_error": "In our tests of r²SCAN on nine mostly stiff crystals without moments, the gap's dE/d ln V was on average 1.0 eV from the measured one and its dE/dP 7 meV per GPa, though a soft crystal's error per GPa can be many times that."}, "notes": ["The remaining notes are on the crystal's structure and ground state.", "The gap of a halide in r²SCAN is typically 25 to 35% too narrow, by our tests."], "values": {"gap_slope_with_pressure_meV_per_GPa": 156, "gap_slope_with_log_volume_eV": -6.65, "least_direct_gap_slope_with_log_volume_eV": -6.65, "hydrostatic_bulk_modulus_GPa": 42.6}, "structure": {"cell": {"a": 4.873, "b": 5.625, "c": 13.695}, "sites": [["Ba", "4a", 0.2272, 0.1592, 0.3422], ["Al", "4a", 0.1787, 0.1492, 0.0841], ["F", "4a", 0.0269, 0.8444, 0.4988], ["F", "4a", 0.0495, 0.8999, 0.0197], ["F", "4a", 0.1074, 0.6492, 0.3318], ["F", "4a", 0.15, 0.0484, 0.667], ["F", "4a", 0.2008, 0.5954, 0.6483]], "relaxed_in": "r²SCAN", "starting_structure": "a measured one from the Crystallography Open Database"}, "ground_state": {"method": "r²SCAN", "program": "dft", "energy_above_hull_meV_per_atom": 0, "band_gap_eV": 8.69, "magnetic_order": "none"}, "notes_on_the_results": {"notes": ["With 2% less and more volume (steps of 0.02 in ln V), and the shape and atoms relaxed, the pressure changes by +0.94 and −0.76 GPa, which is a bulk modulus of 42.6 GPa. Each 1% of volume changes a by 0.71%, b by 0.07% and c by 0.22%.", "The r²SCAN gap changes by +133 meV when squeezed and by −133 meV when stretched, so dE/d ln V is −6.65 eV and dE/dP is 155.8 meV per GPa.", "The gap stays direct, so the least direct gap has nearly the same slope."]}, "run_times": {"this_property": ["r²SCAN relaxation in a fixed cell, 8 runs (28 atoms, 100 k-points): from 19 s (2 steps) to 46 s (5 steps) on 16 vCPUs (AMD EPYC), summing to 4.4 min.", "r²SCAN single point with band energies, 3 runs (28 atoms, 24 k-points, bands at 36 k-points): 10 to 17 s each on 16 vCPUs (AMD EPYC), summing to 43 s.", "Together these used 82 vCPU-minutes."]}}